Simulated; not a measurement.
{"formula": "CrNi6Cu", "space_group": "P4/mmm", "property": "electric field gradients and quadrupole couplings", "method": {"name": "r²SCAN", "program": "our DFT code", "known_error": "In our tests on 74 crystals, none a known magnet or with a U, 83 quadrupole couplings lay typically 10% from the measured ones, but small ones can be far off, and in four salts with nearly degenerate d orbitals Fe's Mössbauer splittings were mostly 1.6 to 3 times too large."}, "notes": ["The gradients are for atoms at rest. Vzz is the tensor's principal value of largest size. A coupling is the size of eQVzz/h, for the isotope's tabulated quadrupole moment Q (Stone, IAEA, INDC(NDS)-0833, 2021). A site's number counts its element's sites in the structure's order.", "The gradients are those of the magnetic state, whose order, uneven filling of the orbitals or slight distortion can give a site a gradient or an asymmetry that the structure's symmetry forbids. Where it makes a site's atoms differ, the largest is given. An NQR line leaves out the hyperfine field of that order, which would split it.", "The remaining notes are on the crystal's structure and ground state.", "r²SCAN puts the magnetic metals Cr, Fe and Co too low in energy beside many of their compounds, so one that has been made can seem unstable, most of all where that element is among its competing phases.", "r²SCAN can give a metal moments that are too large, or that the real one lacks, and can choose the wrong order."], "caution": "Some of these results are doubtful; see the notes after them.", "values": {"sites": {"Cr": {"Vzz_1e21_V_per_m2": 0.3, "asymmetry": 0.0, "isotope": "53Cr", "quadrupole_coupling_size_MHz": 1.08, "highest_NQR_line_MHz": 0.542}, "Ni1": {"Vzz_1e21_V_per_m2": -3.45, "asymmetry": 0.0, "isotope": "61Ni", "quadrupole_coupling_size_MHz": 13.5, "highest_NQR_line_MHz": 6.76}, "Ni2": {"Vzz_1e21_V_per_m2": 3.12, "asymmetry": 0.0, "isotope": "61Ni", "quadrupole_coupling_size_MHz": 12.2, "highest_NQR_line_MHz": 6.11}, "Ni3": {"Vzz_1e21_V_per_m2": -0.76, "asymmetry": 0.92, "isotope": "61Ni", "quadrupole_coupling_size_MHz": 2.98, "highest_NQR_line_MHz": 1.69}, "Cu": {"Vzz_1e21_V_per_m2": 0.97, "asymmetry": 0.0, "Vzz_axis": "along c", "isotope": "63Cu", "quadrupole_coupling_size_MHz": 5.14, "highest_NQR_line_MHz": 2.57}}}, "structure": {"cell": {"a": 3.513, "c": 7.011}, "sites": [["Cr", "1a", 0, 0, 0], ["Ni", "1c", 0.5, 0.5, 0], ["Ni", "1d", 0.5, 0.5, 0.5], ["Ni", "4i", 0, 0.5, 0.2509], ["Cu", "1b", 0, 0, 0.5]], "relaxed_in": "r²SCAN", "starting_structure": "a calculated one from the Alexandria database"}, "ground_state": {"method": "r²SCAN", "program": "our DFT code", "energy_above_hull_meV_per_atom": 31, "magnetic_order": "ferrimagnetic"}, "notes_on_the_results": {"notes": ["By Löwdin's projections, Cu's d orbitals hold 9.76 electrons, and dxy + dx²−y² − (dxz + dyz)/2 − dz² is +0.01, with z along the axis of Vzz. These counts move charge from anions to cations, so they compare only between sites with like neighbours, and to about 0.03 electron. A positive imbalance makes Vzz more positive, but uneven p orbitals, which aren't counted, often outweigh it.", "The gradient at Ni1, Ni2 and Ni3 is less sure than the known error says. In our repeats of gradients over 0.3 × 10²¹ V/m² that passed our other checks, our DFT code's and VASP's sizes differed by over a quarter at 17 of 48 sites of Ni and 12 of 44 of Ir, against 4% of all others.", "At Cr, Ni1, Ni2 and Ni3, a coarser mesh of k-points may change the gradient by up to a quarter, or by 0.04 × 10²¹ V/m² where it is small.", "Where the asymmetry is near 1, Vzz's sign and axis say little."]}, "run_times": {"this_property": ["Our DFT code, r²SCAN single point with electric field gradients, 2 runs (8 atoms, spin-polarised): 46 s (2,028 k-points) and 88 s (4,536 k-points) on 16 vCPUs (AMD EPYC).", "Our DFT code, r²SCAN single point (8 atoms, 1,024 k-points, spin-polarised): 2.0 min on 4 vCPUs (AMD EPYC).", "Together these used 44 vCPU-minutes."]}}